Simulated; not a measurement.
{"formula": "RbEu2F8", "space_group": "C2/m", "property": "magnetic ground state among collinear orders", "method": {"name": "r²SCAN", "program": "dft", "known_error": "On compounds whose moments are Eu's in our tests, it told rightly whether a magnet has a net moment or is an antiferromagnet in 40 of 65, gave a net moment to 25 of the 51 antiferromagnets, and gave moments to all 6 that have no magnetic order. Its competing phases and elements may have used any of our builds. Put on one zero, their energies agreed within 0.13 meV per atom in nine of ten, but about one magnetic run in fifty ended in another state."}, "notes": ["The moments are spins alone, and a site's is that within a sphere whose radius is about 0.4 of its atom's shortest bond.", "A label such as F2 counts that element's sites, in the structure's order.", "r²SCAN can make the volume of a compound of divalent Eu 5% too small. It also binds trivalent Eu too weakly, by about 0.6 eV for each Eu atom beyond its usual error, in our test against measurement.", "r²SCAN can choose the wrong magnetic order in a metal."], "caution": "Some of these results are doubtful; see the notes after them.", "values": {"magnetic_order": "antiferromagnetic", "kind_of_order_is_decided_in_this_method": true, "net_moment_μB_per_formula_unit": 0.0, "site_moments_μB": {"Eu": [5.64, -5.64], "F2": [0.08, -0.08], "F3": [0.09, -0.09]}, "list_of_orders": [{"order": "parallel spins", "energy_meV_per_magnetic_atom": 0}, {"order": "the ground state's order (spins opposed in none of the Eu–Eu pairs at 3.81 Å, none at 3.87 Å and all at 4.37 Å)", "energy_meV_per_magnetic_atom": 0.8}, {"order": "spins opposed in none of the Eu–Eu pairs at 3.81 Å, half at 3.87 Å and none at 4.37 Å", "energy_meV_per_magnetic_atom": 5.2}, {"order": "spins opposed in none of the Eu–Eu pairs at 3.81 Å, half at 3.87 Å and all at 4.37 Å", "energy_meV_per_magnetic_atom": 6.4}]}, "structure": {"cell": {"a": 6.965, "b": 10.933, "c": 4.371, "beta": 97.29}, "sites": [["Rb", "2a", 0, 0, 0], ["Eu", "4h", 0, 0.3263, 0.5], ["F", "4g", 0, 0.2732, 0], ["F", "4i", 0.4025, 0, 0.2413], ["F", "8j", 0.1895, 0.1473, 0.5642]], "relaxed_in": "r²SCAN", "starting_structure": "a guess, made by putting other elements into another crystal's structure, and relaxing or resizing it with learned potentials"}, "ground_state": {"method": "r²SCAN", "program": "dft", "energy_above_hull_meV_per_atom": 1}, "notes_on_the_results": {"notes": ["By their coarse meshes of k-points, the list's energies can be several meV off.", "Its Eu has a moment of about 6 μB, which marks it as trivalent, or nearly so. The real trivalent ion has no moment in its ground state, since its orbital moment, which is left out here, cancels its spin. r²SCAN also puts its one empty majority-spin 4f level at or just above the Fermi level, which closes any real gap or makes it far too narrow.", "Spins are parallel out to 3.86 Å, and opposed in all of the Eu–Eu pairs at 4.37 Å and in all at 5.49 Å. The spins form alternating (001) layers, 4.3 Å apart. The pairs that F bridges at over 140° are Eu–F–Eu at 4.37 Å (150°), all opposed.", "This is the lowest state found from 13 collinear starts. The list's distances and energies, per Eu, are from rougher runs with fewer k-points, on the structure relaxed from parallel spins. With the two compared states relaxed and with the full k-points, this state lies 10.0 meV per Eu below parallel spins. The list leaves out further states, from +6.9 up.", "This order ends lower than in the list, after a relaxation that strains the crystal by up to 1.1%.", "The ground state's Fermi level lies about 0.1 eV below a gap of about 0.5 eV, with 2 holes between them for every 22 atoms. r²SCAN puts europium's filled 4f states too high, which often closes a gap. In that functional the crystal's electrons nearly fill whole bands, so the real one may well be a semiconductor."]}}